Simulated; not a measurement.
{"formula": "Zn2SiO4", "space_group": "I-42d", "property": "surface energy and band edges", "of": {"face": "(1 0 1)", "termination": "half a plane of Zn, with Zn at 0.74 Å and O at 1.03 Å beneath it as cut"}, "method": {"name": "r²SCAN on a slab", "program": "dft", "known_error": "In our r²SCAN tests on ten faces, ionisation energies were 0.8 eV too low on average and up to 1.7 (MgO and ZnO), and seven faces' affinities 0.4 eV off on average and up to 1.2; the surface energy is untested."}, "notes": ["The band edges are the crystal's own, and leave out the face's states in the gap.", "The cut leaves half of one plane on each side, and a face that ends in a whole plane can have very different values.", "The cut breaks 12.0 Zn–O (1.96 Å) bonds per nm², for the two new faces together.", "The slab is bare and stoichiometric. A learned potential (PET-OMat) chose its cut and starting positions, from which r²SCAN relaxed it, with its middle held. A reconstruction may have been missed.", "The remaining notes are on the crystal's structure and ground state.", "The measured crystal that matches it was made under high pressure, and may be only metastable at normal pressure.", "A real form can lie above another if it is made at high pressure or temperature. DFT can also misrank two forms, as r²SCAN puts rutile above anatase, and hcp Co above bcc.", "The gap in r²SCAN is typically 20 to 30% too narrow, by our tests."], "caution": "Some of these results are doubtful; see the notes after them.", "values": {"surface_energy_J_per_m2": 1.15, "ionisation_energy_eV": 6.78, "electron_affinity_eV": 3.38, "gap_at_face_eV": 2.98, "filled_surface_states_above_valence_top_eV": 0.31, "empty_surface_states_below_conduction_bottom_eV": 0.12, "tensile_surface_stress_averaged_over_directions_N_per_m": 0.5, "outer_atoms_move_out_from_slab_middle_A": {"Zn": -1.13}}, "structure": {"cell": {"a": 7.013, "c": 6.441}, "sites": [["Zn", "8d", 0.3438, 0.25, 0.125], ["Si", "4a", 0, 0, 0], ["O", "16e", 0.0151, 0.693, 0.3921]], "relaxed_in": "r²SCAN", "starting_structure": "a measured one from the Crystallography Open Database", "slab": {"atoms": 140, "thickness_A": 23.7, "surface_cell": {"a": 7.01, "b": 9.52, "gamma": 90.0}}}, "ground_state": {"method": "r²SCAN", "program": "dft", "energy_above_hull_meV_per_atom": 16, "magnetic_order": "none"}, "notes_on_the_results": {"notes": ["Relaxing moves Zn atoms by up to 1.9 Å, so the values are of a face that has rearranged, and may no longer end as it was cut.", "A calculation of the band edges in HSE06 failed.", "The remaining notes are on the crystal's structure and ground state.", "The crystal lies 16 meV per atom above another structure of this formula, a measured one (COD 9007627) in space group R-3."]}, "run_times": {"this_property": ["The learned potential PET-OMat, first guess at the structure, which DFT may not use (14 atoms): 11 s on 4 vCPUs (Intel Xeon).", "The learned potential PET-OMat, screening and relaxations of candidate slabs, 3 runs (at most 128 atoms): from 2.4 min (1 face) to 7.0 min (13 faces) on 16 vCPUs, summing to 12 min.", "r²SCAN relaxation in a fixed cell, 5 runs (cell with vacuum): from 37 s (84 atoms, 6 k-points, 5 steps) to 78 s (140 atoms, 6 k-points, 5 steps) on 16 vCPUs (AMD EPYC), summing to 4.2 min.", "r²SCAN relaxation in a fixed cell (56 atoms, 9 k-points, cell with vacuum, 5 steps): 61 s on 4 vCPUs (AMD EPYC 9R45).", "r²SCAN single point, 6 runs (cell with vacuum): from 19 s (84 atoms, 4 k-points) to 92 s (70 atoms, 16 k-points) on 16 vCPUs (AMD EPYC), summing to 4.0 min.", "r²SCAN single point, 6 runs: from 10 s (14 atoms, 72 k-points) to 41 s (56 atoms, 9 k-points, cell with vacuum) on 4 vCPUs, summing to 2.6 min.", "r²SCAN single point with band energies, 3 runs (cell with vacuum): from 62 s (84 atoms, 9 k-points, bands at 16 k-points) to 2.9 min (70 atoms, 16 k-points, bands at 38 k-points) on 16 vCPUs, summing to 6.5 min.", "r²SCAN single point with band energies, 2 runs (14 atoms, bands at 1 k-point): 6 s (32 k-points) and 6 s (45 k-points) on 4 vCPUs (AMD EPYC).", "HSE06 single point with band energies (14 atoms, 32 k-points, bands at 1 k-point): 19 s on 16 vCPUs (AMD EPYC).", "HSE06 single point, 2 runs (cell with vacuum): 3.2 min (42 atoms, 9 k-points) and 5.4 min (56 atoms, 4 k-points) on 16 vCPUs (AMD EPYC).", "HSE06 single point, unfinished (84 atoms, 4 k-points, cell with vacuum): 5.0 h on 16 vCPUs (AMD EPYC).", "Together these used 90 vCPU-hours.", "These runs were for 3 cuts of its faces together."]}}